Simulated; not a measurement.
{"material": "AlN with O on 6.25% of the anion sites and compensating vacancies on 2.08% of the cation sites, as a (0001) film at -1% biaxial strain", "series": ["AlN with 3 O on anion sites and 1 cation vacancy, in a cell of 48 formula units, as a film: the strain changes"], "method": "Plane-wave PAW DFT in our DFT code, with static nuclei, in a neutral periodic cell of 48 formula units, Al47N45O3. Structures were searched with the learned potential PET-MAD, which also proposed the steps, and relaxed on r²SCAN+rVV10's forces at the k-point (¼, ¼, ¼). Values in r²SCAN, PBEsol and LDA are each relaxed again in that functional, on its own lattice, and HSE06's are single points on the r²SCAN+rVV10 structures. Energies, gaps and charges are taken on four k-points that include Γ, after a search for lower electronic states, which also tries spin in the main method, and in the others if the gap is narrow. A gap is between the last filled and the first empty level there, a defect's included. The smooth cutoff is centred at 570 eV, or 510 eV in HSE06. The film is a bulk cell with no surfaces, whose plane is held at this strain from the same composition's stress-free wurtzite phase (positive is tensile). Its height is free. Coordinations are Hoppe's effective ones, with their weighted bond lengths. The dopants' and vacancies' sites aren't searched again in the reversed state, so it can differ in energy. Uniform reversal is a climbing elastic band on which the columns of atoms along c are held in step. The atoms are otherwise free. A barrier is its top over the starting state. That top wasn't tested for a second unstable direction, so a lower way may lie beside it. The polarisation is half the charge that a reversal moves along c, by Berry phases. Those phases, and the images' and the reversed state's energies, are at (¼, ¼, ¼). The steepest slope is the field along c at which the band's own path would run downhill throughout. Nothing is relaxed in a field, so it only estimates the intrinsic coercive field. Real films switch by nuclei and moving walls, at lower fields. The free path holds no atoms, and its barrier depends on the cell's size. It was searched with PET-MAD, on which its way between the saddles rests. The other methods have only the saddle that is highest in the main one.", "known_errors": ["The checks against measurements give mean differences, for r²SCAN+rVV10 unless another method is named. Our marks were set beforehand. A value's is in brackets, and changes between compositions or stresses have to be within 50% of their size, with 80% going the right way.", "The polarisation, against the remanent one of AlScN, AlBN, AlYN, AlGdN, GaScN and ZnMgO films: 7% off on 15 values (mark 10%); the changes are 37% off; 6 of 6 go the right way. This met our marks.", "The steepest slope of a uniform reversal's energy against its polarisation, in stress-free cells, against alloy films' coercive fields: 4.0 times as large on 9 values (mark 50%). This missed our marks. In clamped AlScN it's 6 times. Films switch by nuclei and moving walls.", "That slope's relative changes, against those of coercive fields: the changes are 39% off; 12 of 14 go the right way. This met our marks.", "Barriers have no measured values. Other dopants weren't checked, nor the effects of vacancies.", "VASP's r²SCAN+rVV10 differs by 1% on 6 barriers (of 228 meV per formula unit on average).", "In undoped crystals, on 24 barriers (of 409 meV per formula unit on average), the differences from the RPA are 3% for r²SCAN+rVV10, 4% for r²SCAN, 8% for PBEsol, 4% for LDA and 2% for HSE06.", "The free path is searched twice, the second time harder, and the lower sound one is kept. ", "Our DFT code warns that the Berry phases' mesh is coarse, but 2×2×4 k-points changed 7 polarisations by 0.2% at most.", "Another quasi-random arrangement of the dopants changed 12 uniform barriers by 4% on average, and 19 meV per formula unit at most."], "starting_state": {"r²SCAN+rVV10": {"a_A": 3.073, "c_A": 4.99, "c_over_a": 1.624, "mean_u": 0.3796, "least_and_most_buckling_of_a_column_A": [0.47, 0.63], "volume_per_cation_site_A3": 20.4, "by_element": {"Al": {"coordination": 4.0, "bond_A": 1.873, "bader_charge_e": 2.5}, "N": {"coordination": 4.0, "bond_A": 1.876, "bader_charge_e": -2.5}, "O": {"coordination": 3.0, "bond_A": 1.812, "bader_charge_e": -1.75}}, "mean_stress_in_the_plane_GPa": -4.9}, "gap_eV": {"r²SCAN+rVV10": 4.01, "HSE06": 4.76}}, "uniform_reversal": {"by the layered hexagonal structure": {"motion": "Each buckled layer flattens, and buckles the other way.", "barrier_meV_per_formula_unit": {"r²SCAN+rVV10": 482.8, "r²SCAN": 486.5, "PBEsol": 441.6, "LDA": 452.1, "HSE06": 479.5}, "polarisation_uC_per_cm2": {"r²SCAN+rVV10": 135.6, "r²SCAN": 135.3, "PBEsol": 134.5, "LDA": 136.8}, "steepest_slope_as_a_field_there_and_back_MV_per_cm": {"r²SCAN+rVV10": [43.1, 43.2], "r²SCAN": [42.8, 42.8], "PBEsol": [39.6, 39.6], "LDA": [41.6, 41.6]}, "reversed_state's_energy_meV_per_formula_unit": {"r²SCAN+rVV10": 0.0, "r²SCAN": 0.0, "PBEsol": 0.0, "LDA": 0.0}, "r²SCAN+rVV10": {"anions'_mean_travel_against_the_cations_A": 1.203, "effective_charge_of_an_anion_over_that_travel_e": -2.87, "images": {"charge_switched_uC_per_cm2": [0.0, 8.1, 20.7, 38.9, 63.8, 95.8, 135.6, 175.6, 207.6, 232.4, 250.6, 263.2, 271.3], "energy_meV_per_formula_unit": [0.0, 25.4, 92.7, 190.0, 309.9, 426.8, 483.1, 426.6, 309.6, 189.9, 92.4, 25.3, 0.0], "largest_force_left_eV_per_A": 0.03}}, "top": {"r²SCAN+rVV10": {"a_A": 3.073, "c_A": 4.433, "c_over_a": 1.443, "mean_u": 0.5, "least_and_most_buckling_of_a_column_A": [0.0, 0.0], "volume_per_cation_site_A3": 18.13, "by_element": {"Al": {"coordination": 3.4, "bond_A": 1.796, "bader_charge_e": 2.53}, "N": {"coordination": 3.4, "bond_A": 1.799, "bader_charge_e": -2.53}, "O": {"coordination": 2.2, "bond_A": 1.747, "bader_charge_e": -1.75}}, "mean_stress_in_the_plane_GPa": -41.1}, "gap_eV": {"r²SCAN+rVV10": 4.34, "HSE06": 5.05}}}}, "lowest_free_path_found": {"search": "PET-MAD relaxed 10 paths, towards 1 reversed state. The one that was kept, by its r²SCAN+rVV10 top, began as the route by the layered hexagonal structure, taken by single columns. It has 23 high summits in PET-MAD, of which r²SCAN+rVV10 refined 1.", "barrier_meV_per_formula_unit": {"r²SCAN+rVV10": 88.1, "r²SCAN": 84.2, "PBEsol": 85.9, "LDA": 89.5, "HSE06": 84.7}, "r²SCAN+rVV10": {"barrier_eV_per_cell": 4.23, "barrier_over_the_lowest_uniform_one": 0.18, "columns_at_the_top": {"under a fifth of the way": 5, "on their way": 1, "over four fifths of the way": 18}}, "top": {"r²SCAN+rVV10": {"a_A": 3.073, "c_A": 5.073, "c_over_a": 1.651, "mean_u": 0.5642, "least_and_most_buckling_of_a_column_A": [-0.67, 0.66], "volume_per_cation_site_A3": 20.74, "by_element": {"Al": {"coordination": 3.9, "bond_A": 1.865, "bader_charge_e": 2.51}, "N": {"coordination": 3.9, "bond_A": 1.868, "bader_charge_e": -2.5}, "O": {"coordination": 3.0, "bond_A": 1.812, "bader_charge_e": -1.75}}, "mean_stress_in_the_plane_GPa": -6.3}, "gap_eV": {"r²SCAN+rVV10": 4.07, "HSE06": 4.82}}}, "changes": {"from": "AlN with O on 6.25% of the anion sites and compensating vacancies on 2.08% of the cation sites, as a (0001) film at 0% biaxial strain", "the barrier to uniform reversal by the layered hexagonal structure, in meV per formula unit": {"r²SCAN+rVV10": 78.6, "r²SCAN": 77.1, "PBEsol": 76.1, "LDA": 79.7, "HSE06": 77.5, "methods_agree_on_the_sign": "yes"}, "the barrier on the lowest free path found, in meV per formula unit": {"r²SCAN+rVV10": 4.0, "r²SCAN": 3.7, "PBEsol": 4.2, "LDA": 4.5, "HSE06": 3.7, "methods_agree_on_the_sign": "yes"}, "the polarisation that reverses by the layered hexagonal structure, in μC/cm²": {"r²SCAN+rVV10": 4.8, "r²SCAN": 4.8, "PBEsol": 5.0, "LDA": 5.1, "methods_agree_on_the_sign": "yes"}}, "r²SCAN+rVV10_structure_at_the_top_by_the_layered_hexagonal_structure": {"cell_A": [[9.218, 0.0, 0.0], [0.0, 10.645, 0.0], [0.0, 0.0, 8.867]], "fractional_positions": {"Al": "0.0000 0.0000 0.9643; 0.1674 0.2496 0.9676; 0.0000 0.1661 0.2195; 0.1669 0.4168 0.2195; 0.0000 0.0000 0.4747; 0.1674 0.2496 0.4715; 0.0000 0.1674 0.7195; 0.1673 0.4168 0.7195; 0.0000 0.5001 0.9696; 0.1674 0.7505 0.9643; 0.0000 0.6676 0.2195; 0.1662 0.9167 0.2196; 0.0000 0.5001 0.4695; 0.1674 0.7505 0.4747; 0.0000 0.6672 0.7195; 0.1703 0.9181 0.7195; 0.3370 0.9978 0.9730; 0.5000 0.2486 0.9650; 0.3331 0.1666 0.2196; 0.5000 0.4163 0.2195; 0.3370 0.9978 0.4661; 0.5000 0.2487 0.4741; 0.3340 0.1624 0.7195; 0.5000 0.4153 0.7195; 0.3341 0.5007 0.9669; 0.5000 0.7541 0.9728; 0.3334 0.6666 0.2195; 0.5000 0.9167 0.2195; 0.3341 0.5007 0.4722; 0.5000 0.7541 0.4663; 0.3370 0.6693 0.7195; 0.6630 0.9978 0.9729; 0.8326 0.2496 0.9676; 0.6669 0.1666 0.2195; 0.8331 0.4168 0.2195; 0.6630 0.9978 0.4662; 0.8326 0.2496 0.4715; 0.6660 0.1624 0.7196; 0.8327 0.4168 0.7195; 0.6659 0.5007 0.9669; 0.8326 0.7505 0.9643; 0.6666 0.6666 0.2195; 0.8337 0.9167 0.2195; 0.6659 0.5007 0.4722; 0.8326 0.7505 0.4748; 0.6631 0.6693 0.7196; 0.8298 0.9181 0.7196", "N": "0.0000 0.9988 0.2195; 0.1672 0.2500 0.2195; 0.0000 0.1669 0.4686; 0.1672 0.4168 0.4700; 0.0000 0.0003 0.7195; 0.1677 0.2495 0.7195; 0.0000 0.1669 0.9705; 0.1672 0.4168 0.9691; 0.0000 0.5005 0.2195; 0.1675 0.7504 0.2195; 0.0000 0.6674 0.4696; 0.1681 0.9175 0.4767; 0.0000 0.5001 0.7196; 0.1677 0.7506 0.7195; 0.0000 0.6674 0.9695; 0.1681 0.9176 0.9623; 0.3299 0.0014 0.2196; 0.5000 0.2490 0.2196; 0.3334 0.1645 0.4764; 0.5000 0.4156 0.4691; 0.5000 0.2482 0.7195; 0.3334 0.1644 0.9627; 0.5000 0.4156 0.9700; 0.3333 0.5006 0.2195; 0.5000 0.7469 0.2195; 0.3352 0.6679 0.4766; 0.5000 0.9168 0.4470; 0.3344 0.5009 0.7195; 0.3352 0.6679 0.9624; 0.5000 0.9168 0.9921; 0.6701 0.0014 0.2195; 0.8327 0.2500 0.2195; 0.6666 0.1644 0.4764; 0.8328 0.4168 0.4700; 0.8323 0.2495 0.7195; 0.6666 0.1645 0.9627; 0.8328 0.4168 0.9691; 0.6667 0.5006 0.2195; 0.8325 0.7504 0.2196; 0.6648 0.6679 0.4767; 0.8319 0.9176 0.4768; 0.6656 0.5009 0.7196; 0.8323 0.7505 0.7195; 0.6648 0.6679 0.9624; 0.8319 0.9175 0.9623", "O": "0.3330 0.9997 0.7195; 0.5000 0.7504 0.7195; 0.6670 0.9997 0.7196"}}, "run_times": ["one route's r²SCAN+rVV10 relaxations and elastic bands in our DFT code, with starts and steps from PET-MAD (95 atoms): 437 s on 8 vCPUs (AMD EPYC 9755).", "a search for paths with PET-MAD, and its r²SCAN+rVV10 saddles in our DFT code, 2 runs (95 atoms): 2,797 to 6,921 s each on 16 vCPUs (AMD EPYC 9755).", "r²SCAN+rVV10 single points in our DFT code, with a search for lower electronic states and Bader charges (95 atoms): 246 s on 8 vCPUs (AMD EPYC 9755).", "the phases, bands and saddle relaxed again in r²SCAN, in our DFT code, with steps from PET-MAD (95 atoms): 408 s on 8 vCPUs (AMD EPYC 9755).", "r²SCAN single points in our DFT code, with a search for lower electronic states (95 atoms): 67 s on 8 vCPUs (AMD EPYC 9755).", "the phases, bands and saddle relaxed again in PBEsol, in our DFT code, with steps from PET-MAD (95 atoms): 273 s on 8 vCPUs (AMD EPYC 9755).", "PBEsol single points in our DFT code, with a search for lower electronic states (95 atoms): 36 s on 8 vCPUs (AMD EPYC 9755).", "the phases, bands and saddle relaxed again in LDA, in our DFT code, with steps from PET-MAD (95 atoms): 232 s on 8 vCPUs (AMD EPYC 9755).", "LDA single points in our DFT code, with a search for lower electronic states (95 atoms): 45 s on 8 vCPUs (AMD EPYC 9755).", "HSE06 single points in our DFT code, with a search for lower electronic states (95 atoms): 20 s on one H100.", "r²SCAN+rVV10 single points in our DFT code, with a search for lower electronic states and Berry phases (95 atoms): 141 s on 8 vCPUs (AMD EPYC 9755).", "r²SCAN single points in our DFT code, with a search for lower electronic states and Berry phases (95 atoms): 104 s on 8 vCPUs (AMD EPYC 9755).", "PBEsol single points in our DFT code, with a search for lower electronic states and Berry phases (95 atoms): 88 s on 8 vCPUs (AMD EPYC 9755).", "LDA single points in our DFT code, with a search for lower electronic states and Berry phases (95 atoms): 58 s on 8 vCPUs (AMD EPYC 9755)."]}